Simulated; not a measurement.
{"formula": "LaSb3Te6", "space_group": "P2_1/m", "property": "doping limits", "method": {"name": "r²SCAN+rVV10 supercells of the charged native defects, at one k-point, corrected for their size, and set against HSE06's band edges", "program": "VASP 6.6.1, with our DFT code for the band edges and the permittivity, and pydefect 0.10.1 for the correction", "known_error": "Where two crystals' limits differed by 0.75 eV or more, the one with the lower value had reached the higher measured carrier density in 26 of 26 p-type pairs, mostly against three oxides, and 36 of 47 n-type ones, and in wide gaps the limits can be too hopeful by 0.7 eV or more."}, "notes": ["A limit is the Fermi level at which the first of these native defects costs nothing, and says nothing of whether a dopant dissolves or is shallow.", "The remaining notes are on the crystal's structure and ground state.", "Without spin–orbit coupling, a narrow gap in r²SCAN+rVV10 of a compound of Sb, Te, Hg or Tl can be too wide as well as too narrow.", "With spin–orbit coupling a gap in r²SCAN+rVV10 is usually too narrow, so it needn't be nearer the real one than the gap without."], "caution": "The crystal's structure or ground state is in some doubt; see the notes after the results.", "values": {"host_band_gap_eV": 0.83, "p_type_limit_above_valence_band_eV": -0.2, "n_type_limit_below_conduction_band_eV": 0.31, "growth_for_these_limits": "the only one that competing phases leave"}, "structure": {"cell": {"a": 13.04, "b": 4.298, "c": 13.028, "beta": 109.71}, "sites": [["La", "2e", 0.1941, 0.25, 0.0425], ["Sb", "2e", 0.3466, 0.25, 0.4537], ["Sb", "2e", 0.6073, 0.25, 0.1432], ["Sb", "2e", 0.9508, 0.25, 0.6917], ["Te", "2e", 0.1286, 0.25, 0.476], ["Te", "2e", 0.2346, 0.25, 0.798], ["Te", "2e", 0.5659, 0.25, 0.3867], ["Te", "2e", 0.6013, 0.25, 0.9208], ["Te", "2e", 0.756, 0.25, 0.7456], ["Te", "2e", 0.9743, 0.25, 0.1141]], "relaxed_in": "r²SCAN+rVV10", "starting_structure": "a guess, made by putting other elements into a known structure and scaling its cell"}, "ground_state": {"method": "r²SCAN+rVV10", "program": "our DFT code", "energy_above_hull_meV_per_atom": 33, "magnetic_order": "none"}, "notes_on_the_results": {"notes": ["The limits are from vacancies of La, Sb and Te; interstitial La, Sb and Te; the antisites Te on La, Te on Sb, La on Te, Sb on La and Sb on Te. Of the sites of Te, only three were calculated. Net charges are in brackets, with any spin. With its electrons paired, each is taken at its usual charges, or, if it has none, at growing charges of both signs, up to one that is too great for it, and beyond 4 only as far as its ions' full charges lead. Unpaired electrons are tried where one of those states has a level for them. A listed state needn't be the defect's stable one anywhere in the gap, and at a high charge may include carriers that the host traps beside it. The supercell has 60 atoms, and its images lie 12.9 Å apart. There, at one mean-value k-point, away from Γ, VASP relaxed 77 defect structures with PBEsol, and then, with r²SCAN+rVV10, each defect's best at each charge that it held. A relaxation stops, often at its first step in the second functional, once it is predicted to gain under 4 meV more in the first or 8 meV in the second, and that gain is counted. One that runs out of steps may have up to 50 meV left. The size correction (after Kumagai and Oba) uses a static permittivity of 23 to 55 by axis.", "Aligned by the mean electrostatic potential, HSE06's valence-band top lies 0.13 eV below r²SCAN+rVV10's, and its conduction-band bottom 0.11 eV above r²SCAN+rVV10's, whose gap is 0.59 eV with the supercell's settings. These values leave out spin–orbit coupling, which narrows the ground state's gap by 0.18 eV. The chemical potentials are bounded by the crystal's competing phases, calculated in our DFT code with r²SCAN+rVV10 at 0 K. Any lower form of its own formula is ignored. These energies put the crystal 33 meV per atom above its competing phases of other formulas, so it is taken as level with them, which narrows the chemical potentials' range or fixes them.", "p-type limit: −0.20 eV, counted from the valence-band top into the gap, and so inside the band. Only with the Fermi level there would interstitial La (3+) cost nothing. By HSE06's edges that is too near the edge to tell whether p-type doping is hindered. This is with chemical potentials, counted from the elements at 0 K, of −4.52 eV for La, −0.02 eV for Sb and −0.20 eV for Te, in equilibrium with solid LaTe₂ from the Materials Project, solid Sb₈Te₉ and solid Sb₂Te₃ from the Materials Project.", "In that growth, with the Fermi level at the valence-band top, the formation energies, in the order in which the donors would pin it, are 0.59 eV for interstitial La (3+), 0.62 eV for interstitial Sb (3+), 0.74 eV for interstitial Sb (2+, spin 1/2), 0.75 eV for the Te vacancy (2+), 2.98 eV for La on Te (5+), 0.73 eV for Te on Sb (+), 0.93 eV for Te on La (+), 3.09 eV for La on Te (3+), 2.94 eV for La on Te (2+, spin 1/2) and 2.85 eV for La on Te (+). Where a defect costs more at a greater charge, by these energies it never takes that charge with the Fermi level in the gap. Interstitial La (3+) has 6 Te at 3.17 to 3.42 Å and 2 Sb at 3.35 Å.", "n-type limit: 0.31 eV, counted from the conduction-band bottom into the gap. With the Fermi level there, the La vacancy (3−) costs nothing. This is in the same growth.", "In that growth, with the Fermi level at the conduction-band bottom, the formation energies, in the order in which the acceptors would pin it, are −0.92 eV for the La vacancy (3−), −0.67 eV for the Sb vacancy (3−), −0.17 eV for Sb on Te (−), 0.46 eV for Te on La (3−), 0.35 eV for Te on La (2−, spin 1/2), 0.38 eV for the Te vacancy (2−), 0.46 eV for Te on La (−), 1.25 eV for interstitial Te (2−), 1.27 eV for the Te vacancy (−, spin 1/2), 3.87 eV for La on Te (3−), 1.56 eV for interstitial Te (−, spin 1/2), 3.75 eV for La on Te (2−, spin 1/2) and 3.01 eV for La on Te (−). Where a defect costs more at a greater charge, by these energies it never takes that charge with the Fermi level in the gap. For a lower form of La on Te (3−) there is only a rough estimate from PBEsol, by which it would pin the Fermi level later. Around the La vacancy (3−), its 8 nearest Te (at first 3.25 to 3.40 Å away) move about 0.05 Å outwards.", "Interstitial Sb (5+), interstitial Sb (4+), Te on La (3+), Te on La (2+), Sb on La (2+) and Sb on La (+) are left out, since each doesn't hold that charge here, and takes electrons from the valence band or from distant atoms. Te on La (5−) and Te on La (4−) are left out, since each doesn't hold that charge here, and gives electrons to the conduction band or to distant atoms. Whether a defect holds a charge was tested only in PBEsol or r²SCAN, so a state that is left out might be held with the Fermi level between r²SCAN's band edge and HSE06's. The p-type limit lies beyond r²SCAN's own band edge, so such a state could pin the Fermi level sooner. A hole or an electron in a wide orbital that is made of a band's own states is taken to move with that band's edge from r²SCAN to HSE06. The formation energies above include that change, which is 0.26 eV for La on Te (3+), 0.13 eV for the Te vacancy (−, spin 1/2) and 0.22 eV for Te on La (3−).", "The remaining notes are on the crystal's structure and ground state.", "The ground state's band edges weren't searched for again with spin–orbit coupling, so its gap with that may be too wide."]}, "run_times": {"this_property": ["Our DFT code, r²SCAN single point (20 atoms, 18 k-points): 24 s on 4 vCPUs (AMD EPYC).", "Our DFT code, r²SCAN single point (20 atoms, 56 k-points): 14 s on 16 vCPUs (AMD EPYC).", "Our DFT code, r²SCAN single point with band energies, 5 runs (20 atoms): from 13 s (36 k-points, bands at 4 k-points) to 44 s (40 k-points, bands at 86 k-points) on 16 vCPUs, summing to 2.1 min.", "Our DFT code, HSE06 single point with band energies (20 atoms, 18 k-points, bands at 3 k-points): 3.8 min on 32 vCPUs (Intel Xeon).", "Our DFT code, r²SCAN DFPT Γ-point phonons, permittivity and Born charges with their ground state (20 atoms, 56 k-points, 312-point k-mesh for the density and further k-points of its own for the field's response): 5.5 min on 32 vCPUs (AMD EPYC).", "pydefect, finite-size charge corrections, 100 runs: 2 to 3 s each on 4 vCPUs (AMD EPYC), summing to 4.4 min.", "Its runs, timed or not, include those on the perfect crystal, and any on an element, but not those behind its hull of competing phases."]}}